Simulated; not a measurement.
{"formula": "Ag(VO)2(PO4)2", "space_group": "P2_1/c", "property": "magnetic ground state among collinear orders", "method": {"name": "r²SCAN+U (U = 1 eV on V)", "program": "dft", "known_error": "On oxides and halides with a U in our tests, it told rightly whether a magnet has a net moment or is an antiferromagnet in 158 of 184, missed measured ordered moments by 0.3 μB on average, and gave an order to 10 of 11 that really have none. Its competing phases and elements may have used one too. Put on one zero, their energies agreed within 0.13 meV per atom in nine of ten, but about one magnetic run in fifty ended in another state."}, "notes": ["The moments are spins alone, and a site's is that within a sphere whose radius is about 0.4 of its atom's shortest bond.", "A label such as V1 counts that element's sites, in the structure's order.", "A U can give moments to a compound with one d electron that really has none, as it does the metal SrVO₃, and VO₂, whose ions really pair."], "caution": "Some of these results are doubtful; see the notes after them.", "structure": {"cell": {"a": 5.253, "b": 8.12, "c": 16.939, "beta": 92.33}, "sites": [["Ag", "4e", 0.0581, 0.2174, 0.1823], ["V", "4e", 0.1472, 0.6334, 0.5708], ["V", "4e", 0.4636, 0.0329, 0.3514], ["P", "4e", 0.3518, 0.0774, 0.8167], ["P", "4e", 0.3682, 0.235, 0.516], ["O", "4e", 0.1109, 0.0322, 0.8595], ["O", "4e", 0.138, 0.1462, 0.0124], ["O", "4e", 0.1859, 0.6887, 0.1101], ["O", "4e", 0.2298, 0.5764, 0.8203], ["O", "4e", 0.3219, 0.5055, 0.2344], ["O", "4e", 0.3414, 0.1104, 0.4469], ["O", "4e", 0.3473, 0.1359, 0.5937], ["O", "4e", 0.353, 0.2347, 0.3014], ["O", "4e", 0.3813, 0.6737, 0.4855], ["O", "4e", 0.4041, 0.5195, 0.6408]], "relaxed_in": "r²SCAN+U (U = 1 eV on V)", "starting_structure": "a measured one from the Crystallography Open Database"}, "values": {"magnetic_order": "antiferromagnetic", "kind_of_order_is_decided_in_this_method": true, "net_moment_μB_per_formula_unit": 0.0, "site_moments_μB": {"V1": [0.72, -0.72], "O3": [0.12, -0.12]}, "list_of_orders": [{"order": "the ground state's order (spins opposed in none of the V1–V1 pairs at 3.54 Å, all at 4.99 Å, all at 6.58 Å and half at 7.52 Å)", "energy_meV_per_magnetic_atom": -2.4}, {"order": "spins opposed in none of the V1–V1 pairs at 3.54 Å, all at 4.99 Å, none at 6.58 Å and all at 7.52 Å", "energy_meV_per_magnetic_atom": -2.4}, {"order": "spins opposed in none of the V1–V1 pairs at 3.54 Å, all at 4.99 Å, none at 6.58 Å and none at 7.52 Å", "energy_meV_per_magnetic_atom": -2.4}, {"order": "spins opposed in all of the V1–V1 pairs at 3.54 Å, none at 4.99 Å, all at 6.58 Å and all at 7.52 Å", "energy_meV_per_magnetic_atom": -2.3}, {"order": "parallel spins", "energy_meV_per_magnetic_atom": 0}]}, "ground_state": {"method": "r²SCAN+U", "program": "dft", "energy_above_hull_meV_per_atom": 0}, "notes_on_the_results": {"notes": ["By their coarse meshes of k-points, the list's energies can be several meV off.", "Spins are parallel out to 3.54 Å, and opposed in all of the V1–V1 pairs at 4.99 Å and in all at 5.25 Å. The spins form (110) layers 1.0 to 2.5 Å apart, three up and three down.", "This is the lowest state found from 14 collinear starts. The list's distances and energies, per magnetic atom, are from rougher runs with fewer k-points, on the structure relaxed from parallel spins. With the full k-points, and relaxed only where that promised a gain, this state lies 2.4 meV per magnetic atom below parallel spins. Relaxing this order promised next to no gain, so its structure is the one to which the parallel start relaxed. The list leaves out further states, from −2.3 up. The atoms that count as magnetic here are half of the V.", "The electrons with a U may settle in several states, and this is the lowest that a search found in this cell."]}}